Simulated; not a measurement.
{"formula": "Ba2CaSnTe4", "space_group": "P2/m", "property": "spin–orbit splittings at the band edges", "method": {"name": "r²SCAN with spin–orbit coupling", "program": "dft", "known_error": "In our tests on 11 semiconductors with no atom heavier than tellurium, r²SCAN's split-off energies were typically 5% under the measured ones (in Carrier and Wei, arXiv:cond-mat/0403409), while its gaps are usually too narrow, and its spin splittings have had only one test against measurement (Sakano et al., arXiv:1205.3005)."}, "notes": ["The bands, and so the gap, were made self-consistent with spin–orbit coupling, with no atom moved.", "The crystal has an inversion, which with time reversal keeps every level twofold, so no band's spins are split.", "Coordinates of k are in the reciprocal axes of the conventional cell.", "The remaining notes are on the crystal's structure and ground state.", "The gap in r²SCAN+rVV10 is typically 20 to 30% too narrow, by our tests."], "values": {"r²SCAN_gap_without_the_coupling_eV": 1.73, "r²SCAN_gap_with_the_coupling_eV": 1.66, "valence_top_at": "zone-boundary point k = (0, 0, 0.5)", "conduction_bottom_at": "Γ", "valence_spin_splitting_meV": 0, "valence_spin_splitting_coefficient_α_eV_Å": 0, "conduction_spin_splitting_meV": 0, "conduction_spin_splitting_coefficient_α_eV_Å": 0}, "structure": {"cell": {"a": 8.196, "b": 4.719, "c": 8.21, "beta": 109.31}, "sites": [["Ba", "1a", 0, 0, 0], ["Ba", "1f", 0, 0.5, 0.5], ["Ca", "1e", 0.5, 0.5, 0], ["Sn", "1g", 0.5, 0, 0.5], ["Te", "2m", 0.2755, 0, 0.7593], ["Te", "2n", 0.2747, 0.5, 0.2568]], "relaxed_in": "r²SCAN+rVV10", "starting_structure": "a calculated one from the Alexandria database"}, "ground_state": {"method": "r²SCAN+rVV10", "program": "dft", "energy_above_hull_meV_per_atom": 48, "magnetic_order": "none"}, "notes_on_the_results": {"notes": ["Without the coupling, neither edge is a threefold level that lies clear of the other bands, so no split-off energy is given."]}, "run_times": {"this_property": ["r²SCAN single point, 2 runs (8 atoms): 11 s (32 k-points) and 21 s (120 k-points) on 4 vCPUs (AMD EPYC).", "r²SCAN single point with band energies, 2 runs (8 atoms, 32 k-points): 20 s (bands at 57 k-points) and 28 s (bands at 89 k-points) on 4 vCPUs (AMD EPYC).", "r²SCAN+SOC single point with band energies (8 atoms, 32 k-points, with a search for the band edges over many further k-points): 13 s on 16 vCPUs (AMD EPYC).", "Together these used 8.8 vCPU-minutes."]}}